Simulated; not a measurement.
{"material": "amorphous Dy₀.₉Si₀.₁O₁.₅₅ on GaN", "family": "amorphous insulators on GaN and silicon carbide", "design": {"channel": "GaN", "host": "Dy", "guest": "Si", "share": 0.1, "nitrogen": 0}, "what": "one cell of amorphous Dy₀.₉Si₀.₁O₁.₅₅", "formula": "Dy36O62Si4", "method": "Quenched from the melt with the learned potential PET-MAD, which also gave the vibrations, and relaxed with its cell in r²SCAN (our DFT code). The gap with vibrations is from one snapshot, so its difference from the gap at rest is noisy. A gap is at Γ. It passes over one filled level for every 20 anions, and up to as many empty ones that are spread over fewer than ten atoms. The optical permittivity is from r²SCAN in VASP.", "check_against_measurements": {"summary": "Barriers for holes were compared with 18 photoemission values from three groups, mostly of simple oxides on GaN. A change of insulator within one group's values was 0.63 eV off, against 1.03 eV for predicting no change, but among the metal oxides alone it was hardly better than predicting no change. Barriers for electrons failed the same check (1.6 eV off, no better than no change), and oxynitrides, the interface's own dipole and the other properties are unchecked.", "properties": {"barrier for holes": {"bar": "missed, with an error in a change of 0.63 eV, where 0.5 was allowed and predicting no change gives 1.03", "least_change_taken_as_resolved": "0.65 eV"}}, "failed": {"barrier for electrons": "an error in a change of 1.63 eV, against a bar of 0.50 and 1.60 for predicting no change"}}, "known_limit": "Against 12 measured cases on GaN and SiC, ten of this method's conduction edges were within about 0.8 eV, as often high as low. MgO's was about 3 eV too low, and that of an oxide of Al and Ti 1.5 eV too high. So a change in the barrier for electrons between insulators was no better than predicting none. Where our DFT code holds a lanthanide's 4f shell in the core, it uses pslibrary's PAW files with an added f projector. That projector was set by agreement with VASP, so a repeat in VASP isn't wholly independent.", "caveats": ["The learned potential treated Dy as Y. DFT has Dy with its 4f shell in the core, so the edges leave out any 4f levels.", "By our own rule, a cell is partly crystallised if its cations' strongest Bragg peak is over half a perfect crystal's. Glassy ones have 0.15 to 0.4 of it, and some lie between.", "The hybrid's gaps of these glasses can miss those of real films by about 2 eV either way. Silica's is 9.9 eV against a measured 8.9 (Afanas'ev and Stesmans, 2000), and MgO's barriers on GaN are 2.3 eV for holes and 0.1 for electrons, against a measured 1.2 and 2.8 (Supardan and colleagues, 2019)."], "quench_ps": 13.8, "partly_crystallised": false, "density_g_cm3": 7.602, "optical_permittivity_zz": 3.674, "gap_ev": {"r2scan": 4.033, "hse06": 5.024, "dielectric_dependent_pbe0": 5.96, "dielectric_dependent_pbe0_with_vibrations": 5.647}, "cations": {"Dy": {"anions_around": 6.222, "median_bond_angstrom": 2.285}, "Si": {"anions_around": 4.0, "median_bond_angstrom": 1.627}}, "largest_force_left_ev_angstrom": 0.049, "structure_from_learned_potential": {"lattice_angstrom": [[11.548, 0.0, 0.0], [0.0, 11.548, 0.0], [0.0, 0.0, 11.548]], "sites_fractional": [["Si", 0.2941, 0.2516, 0.022], ["O", 0.616, 0.0686, 0.0761], ["Dy", 0.6808, 0.6807, 0.2988], ["O", 0.617, 0.8032, 0.1608], ["Dy", 0.5298, 0.7039, 0.809], ["O", 0.2329, 0.1722, 0.9231], ["O", 0.4189, 0.2804, 0.5996], ["O", 0.4485, 0.296, 0.3402], ["O", 0.0794, 0.8091, 0.3475], ["Dy", 0.408, 0.6592, 0.4209], ["Dy", 0.5453, 0.4483, 0.6659], ["Dy", 0.4521, 0.0121, 0.9952], ["O", 0.36, 0.0477, 0.3223], ["O", 0.7477, 0.0766, 0.81], ["Dy", 0.1638, 0.6607, 0.2425], ["O", 0.8483, 0.2649, 0.008], ["O", 0.7526, 0.5369, 0.4021], ["Dy", 0.2329, 0.1594, 0.2557], ["Dy", 0.0584, 0.1838, 0.4959], ["O", 0.8532, 0.8971, 0.0563], ["O", 0.8252, 0.6707, 0.1687], ["O", 0.4567, 0.4989, 0.5093], ["Dy", 0.851, 0.0811, 0.9732], ["Si", 0.3494, 0.8718, 0.6286], ["Dy", 0.5445, 0.2013, 0.2026], ["O", 0.2305, 0.3174, 0.1293], ["Dy", 0.7132, 0.9635, 0.2002], ["Dy", 0.8142, 0.6888, 0.7261], ["O", 0.6793, 0.3302, 0.5544], ["O", 0.5822, 0.6238, 0.9896], ["O", 0.5167, 0.5718, 0.2768], ["O", 0.2303, 0.2385, 0.4276], ["O", 0.4475, 0.0804, 0.8199], ["O", 0.9185, 0.2814, 0.3897], ["Dy", 0.7311, 0.7471, 0.0054], ["Dy", 0.599, 0.4239, 0.3875], ["O", 0.6287, 0.0605, 0.3493], ["Dy", 0.3536, 0.2443, 0.7663], ["Dy", 0.2427, 0.9101, 0.3939], ["Dy", 0.895, 0.9771, 0.6965], ["Dy", 0.2765, 0.3962, 0.5158], ["O", 0.3182, 0.5854, 0.0845], ["Dy", 0.5412, 0.4413, 0.9546], ["O", 0.4945, 0.8394, 0.9404], ["O", 0.6006, 0.334, 0.8096], ["Dy", 0.9974, 0.9471, 0.2266], ["Dy", 0.4385, 0.1408, 0.4728], ["Dy", 0.9174, 0.4408, 0.9506], ["Dy", 0.1597, 0.0375, 0.8076], ["O", 0.6122, 0.0676, 0.5846], ["O", 0.1523, 0.9031, 0.9376], ["O", 0.0354, 0.6025, 0.0954], ["O", 0.3634, 0.3466, 0.9421], ["O", 0.142, 0.0331, 0.1294], ["O", 0.797, 0.8596, 0.3472], ["O", 0.6519, 0.5962, 0.7039], ["O", 0.9826, 0.0716, 0.8399], ["O", 0.7892, 0.8481, 0.595], ["O", 0.8806, 0.4521, 0.1484], ["O", 0.8679, 0.0854, 0.1923], ["O", 0.9873, 0.5798, 0.3144], ["O", 0.2648, 0.526, 0.3533], ["Dy", 0.9263, 0.4755, 0.4644], ["Dy", 0.3703, 0.4464, 0.2086], ["O", 0.0925, 0.4148, 0.9063], ["Dy", 0.1146, 0.7523, 0.6791], ["O", 0.6971, 0.811, 0.8218], ["O", 0.1494, 0.6629, 0.8393], ["Si", 0.928, 0.5778, 0.1841], ["Si", 0.1926, 0.916, 0.069], ["O", 0.037, 0.909, 0.5791], ["O", 0.3781, 0.1632, 0.0962], ["O", 0.3195, 0.7646, 0.287], ["O", 0.5254, 0.3694, 0.1234], ["O", 0.8872, 0.3773, 0.7689], ["O", 0.4376, 0.5363, 0.8143], ["O", 0.2904, 0.7692, 0.5453], ["O", 0.9658, 0.8124, 0.782], ["O", 0.4807, 0.8399, 0.669], ["O", 0.3285, 0.8995, 0.0893], ["Dy", 0.5938, 0.9812, 0.7564], ["Dy", 0.7551, 0.2551, 0.7304], ["O", 0.2509, 0.4118, 0.7181], ["O", 0.0977, 0.053, 0.3561], ["O", 0.5636, 0.7623, 0.4239], ["O", 0.6955, 0.2838, 0.2933], ["Dy", 0.9342, 0.7919, 0.4669], ["O", 0.9604, 0.6418, 0.5818], ["Dy", 0.4437, 0.7353, 0.1048], ["Dy", 0.0241, 0.7469, 0.954], ["Dy", 0.858, 0.2755, 0.2031], ["Dy", 0.6508, 0.908, 0.4806], ["O", 0.1702, 0.179, 0.679], ["O", 0.8793, 0.1447, 0.5927], ["O", 0.3508, 0.9852, 0.5461], ["O", 0.1118, 0.8144, 0.126], ["Dy", 0.2522, 0.5159, 0.8911], ["O", 0.0725, 0.3816, 0.5486], ["O", 0.2551, 0.8845, 0.73], ["Dy", 0.0749, 0.3373, 0.7355], ["Dy", 0.7493, 0.185, 0.4555], ["O", 0.8616, 0.6303, 0.9109]]}, "structure_after_r2scan": {"lattice_angstrom": [[11.219, 0.153, 0.075], [0.153, 11.537, -0.068], [0.075, -0.068, 11.739]], "sites_fractional": [["Si", 0.2906, 0.2591, 0.0227], ["O", 0.6224, 0.0691, 0.0748], ["Dy", 0.6777, 0.6818, 0.3006], ["O", 0.6099, 0.805, 0.1649], ["Dy", 0.5255, 0.7037, 0.8148], ["O", 0.2323, 0.1883, 0.9181], ["O", 0.4205, 0.2793, 0.596], ["O", 0.4492, 0.3007, 0.3319], ["O", 0.0753, 0.8102, 0.344], ["Dy", 0.4014, 0.6547, 0.418], ["Dy", 0.5489, 0.4533, 0.6624], ["Dy", 0.4557, 0.0121, 0.9985], ["O", 0.3593, 0.0443, 0.3178], ["O", 0.7492, 0.074, 0.8043], ["Dy", 0.1611, 0.6634, 0.2374], ["O", 0.8582, 0.2518, 0.021], ["O", 0.753, 0.5414, 0.4077], ["Dy", 0.2323, 0.16, 0.2541], ["Dy", 0.0647, 0.1839, 0.4978], ["O", 0.8502, 0.9144, 0.0723], ["O", 0.8206, 0.6722, 0.1645], ["O", 0.4545, 0.4992, 0.5121], ["Dy", 0.8496, 0.0771, 0.962], ["Si", 0.3548, 0.8695, 0.6223], ["Dy", 0.5517, 0.211, 0.1953], ["O", 0.2217, 0.322, 0.1304], ["Dy", 0.7061, 0.9644, 0.2093], ["Dy", 0.8185, 0.6921, 0.7302], ["O", 0.6807, 0.3273, 0.5444], ["O", 0.585, 0.6223, 0.9874], ["O", 0.5169, 0.568, 0.2789], ["O", 0.2391, 0.2365, 0.427], ["O", 0.4402, 0.0713, 0.8236], ["O", 0.9309, 0.2914, 0.3884], ["Dy", 0.7254, 0.7507, 0.0083], ["Dy", 0.6028, 0.423, 0.389], ["O", 0.6148, 0.0667, 0.357], ["Dy", 0.3841, 0.252, 0.7724], ["Dy", 0.2443, 0.9107, 0.3923], ["Dy", 0.906, 0.9776, 0.6895], ["Dy", 0.2778, 0.3927, 0.5208], ["O", 0.3137, 0.5888, 0.0879], ["Dy", 0.5459, 0.4419, 0.9495], ["O", 0.4923, 0.8356, 0.9488], ["O", 0.578, 0.3192, 0.797], ["Dy", 0.9917, 0.9492, 0.2359], ["Dy", 0.441, 0.1411, 0.4643], ["Dy", 0.9066, 0.4353, 0.9488], ["Dy", 0.1773, 0.0435, 0.809], ["O", 0.6131, 0.0697, 0.5925], ["O", 0.1529, 0.9093, 0.9371], ["O", 0.0377, 0.6049, 0.093], ["O", 0.3669, 0.3543, 0.9507], ["O", 0.1244, 0.0432, 0.1272], ["O", 0.785, 0.8533, 0.3542], ["O", 0.657, 0.5929, 0.7143], ["O", 0.9887, 0.0708, 0.8333], ["O", 0.7858, 0.8494, 0.6], ["O", 0.8799, 0.4516, 0.1445], ["O", 0.8523, 0.088, 0.2602], ["O", 0.9845, 0.5804, 0.3086], ["O", 0.2604, 0.5278, 0.352], ["Dy", 0.932, 0.4758, 0.46], ["Dy", 0.3693, 0.4482, 0.2072], ["O", 0.0844, 0.4175, 0.9038], ["Dy", 0.1194, 0.7501, 0.6757], ["O", 0.6956, 0.8114, 0.8271], ["O", 0.1582, 0.6667, 0.8371], ["Si", 0.9273, 0.5775, 0.1789], ["Si", 0.1841, 0.9255, 0.0684], ["O", 0.0395, 0.8974, 0.5705], ["O", 0.3772, 0.1682, 0.0941], ["O", 0.3206, 0.765, 0.2823], ["O", 0.5319, 0.374, 0.1159], ["O", 0.874, 0.3578, 0.7778], ["O", 0.4373, 0.5353, 0.8137], ["O", 0.2915, 0.7678, 0.5435], ["O", 0.9689, 0.8148, 0.7824], ["O", 0.4877, 0.8342, 0.6667], ["O", 0.3237, 0.9125, 0.0944], ["Dy", 0.5962, 0.9759, 0.7532], ["Dy", 0.747, 0.2405, 0.7086], ["O", 0.2531, 0.4015, 0.7257], ["O", 0.1036, 0.0523, 0.3564], ["O", 0.5552, 0.7622, 0.4252], ["O", 0.7028, 0.289, 0.2874], ["Dy", 0.9309, 0.7842, 0.4665], ["O", 0.9662, 0.6407, 0.5828], ["Dy", 0.4343, 0.7407, 0.1106], ["Dy", 0.0298, 0.747, 0.9516], ["Dy", 0.8745, 0.2743, 0.2058], ["Dy", 0.6417, 0.907, 0.4865], ["O", 0.1579, 0.1661, 0.6682], ["O", 0.8798, 0.141, 0.5835], ["O", 0.3633, 0.9789, 0.538], ["O", 0.1089, 0.82, 0.1233], ["Dy", 0.2489, 0.5126, 0.8917], ["O", 0.0731, 0.3792, 0.5587], ["O", 0.258, 0.8856, 0.7238], ["Dy", 0.0735, 0.3255, 0.7391], ["Dy", 0.7631, 0.1759, 0.4341], ["O", 0.8638, 0.6328, 0.911]]}, "run_times": ["r²SCAN and HSE06 on the channel's crystal in our DFT code (4 atoms): 11 s on 16 vCPUs (Intel Xeon).", "melt, quench and vibrations of the glass with PET-MAD, 6 runs (102 atoms): 1,871 to 2,344 s each on 4 vCPUs (AMD EPYC, Intel Xeon).", "r²SCAN relaxation of the glass in our DFT code, 6 runs (102 atoms): 235 to 372 s each on 16 vCPUs (AMD EPYC, Intel Xeon).", "levels of the glass in our DFT code, once with HSE06 and twice with dielectric-dependent PBE0, 6 runs (102 atoms): 291 to 630 s each on 16 vCPUs (AMD EPYC, Intel Xeon).", "melt and quench of the insulator on the channel with PET-MAD, 10 runs (279 atoms): 554 to 1,797 s each on 16 vCPUs (AMD EPYC, Intel Xeon).", "r²SCAN relaxation of the stack in our DFT code, 10 runs (369 atoms): 335 to 1,043 s each on 16 vCPUs (Intel Xeon)."]}